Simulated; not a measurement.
{"formula": "Ag6MgS4", "space_group": "P4_2/nmc", "property": "band gap", "method": {"name": "HSE06, without phonons or spin–orbit coupling, but for the values that name the coupling", "program": "dft", "known_error": "In our tests on 80 compounds of Cu or Ag, HSE06 missed the measured gap by 0.35 eV on average, and was usually too narrow."}, "notes": ["HSE06's band edges were sought on its k-mesh, at points where the ground state's bands lie at or near their edges, and where its own levels pointed to a narrower gap. So a place that symmetry doesn't fix is usually taken from those bands, and is only rough.", "Coordinates of k are in the reciprocal axes of the conventional cell."], "values": {"band_gap_eV": 1.56, "gap_type": "indirect", "valence_top_at": "near k = (0, 0, 0.25)", "conduction_bottom_at": "Γ", "least_direct_gap_eV": 1.61, "least_direct_gap_at": "Γ", "band_gap_with_spin_orbit_eV": 1.55}, "structure": {"origin_choice": 2, "cell": {"a": 8.594, "c": 6.424}, "sites": [["Ag", "4d", 0.25, 0.25, 0.1167], ["Ag", "8f", 0.5659, 0.4341, 0.25], ["Mg", "2a", 0.75, 0.25, 0.75], ["S", "8g", 0.25, 0.5184, 0.0386]], "relaxed_in": "r²SCAN", "starting_structure": "a calculated one from the Alexandria database"}, "ground_state": {"method": "r²SCAN", "program": "dft", "energy_above_hull_meV_per_atom": 49, "band_gap_eV": 0.97, "magnetic_order": "none"}, "notes_on_the_results": {"notes": ["At their nearest, the two edges' k-points lie 0.24 Å⁻¹ apart.", "The gap with spin–orbit coupling is HSE06's, less the 0.01 eV that the coupling takes from the gap in r²SCAN on this structure."]}, "run_times": {"this_property": ["HSE06 single point with band energies (22 atoms, 54 k-points, bands at 4 k-points): 47 s on 32 vCPUs (AMD EPYC).", "r²SCAN+SOC single point with band energies (22 atoms, 54 k-points, with a search for the band edges over many further k-points): 29 s on 16 vCPUs (AMD EPYC).", "Together these used 33 vCPU-minutes.", "Of these, the runs added for a study of the band edges with spin–orbit coupling (methods run: r²SCAN+SOC) used 7.7 vCPU-minutes.", "A calculation may also rest on runs that weren't added for it."]}}